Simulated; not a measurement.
{"formula": "BaTi2F11", "space_group": "Ima2", "property": "magnetic ground state among collinear orders", "method": {"name": "r²SCAN", "program": "dft", "known_error": "On insulators without a U in our tests, it told rightly whether a magnet has a net moment or is an antiferromagnet in 124 of 135, missed measured ordered moments by 0.4 μB on average, and gave an order to 9 of 22 that really have none. Its competing phases and elements may have used any of our builds. Put on one zero, their energies agreed within 0.13 meV per atom in nine of ten, but about one magnetic run in fifty ended in another state."}, "notes": ["The moments are spins alone, and a site's is that within a sphere whose radius is about 0.4 of its atom's shortest bond.", "A label such as F1 counts that element's sites, in the structure's order.", "This is the lowest state found from 16 collinear starts.", "Where the moments lie on non-metals, the gap in r²SCAN can be far narrower than a hybrid functional's."], "caution": "Some of these results are doubtful; see the notes after them.", "structure": {"cell": {"a": 11.395, "b": 7.898, "c": 10.903}, "sites": [["Ba", "4a", 0, 0, 0], ["Ti", "4b", 0.25, 0.1777, 0.2811], ["Ti", "4b", 0.25, 0.6988, 0.2274], ["F", "4b", 0.25, 0.0557, 0.7336], ["F", "4b", 0.25, 0.5471, 0.0748], ["F", "4b", 0.25, 0.5482, 0.8175], ["F", "8c", 0.1368, 0.1653, 0.1614], ["F", "8c", 0.1373, 0.2421, 0.8878], ["F", "8c", 0.1363, 0.6698, 0.346], ["F", "8c", 0.1363, 0.6926, 0.6374]], "relaxed_in": "r²SCAN", "starting_structure": "a calculated one from the Alexandria database"}, "values": {"magnetic_order": "ferromagnetic", "kind_of_order_is_decided_in_this_method": false, "net_moment_μB_per_formula_unit": 1.0, "magnetisation_T": 0.048, "site_moments_μB": {"F1": 0.35, "F2": 0.59}}, "ground_state": {"method": "r²SCAN", "program": "dft", "energy_above_hull_meV_per_atom": 84}, "notes_on_the_results": {"notes": ["The lowest orders that were compared lie within 1 meV per magnetic atom of each other, so in this method the crystal would order only below about 10 K, if at all, unless other pairs of spins couple more strongly.", "The magnetic order is undecided, since the lowest states are too close to rank with confidence. One of them has opposed spins and no net moment, and the values are for another."]}}